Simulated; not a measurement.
{"formula": "Fe4Rh2Pd5", "space_group": "C2/m", "property": "magnetocrystalline anisotropy and orbital moments", "method": {"name": "r²SCAN with spin–orbit coupling, in the projected form, by second variation, summed by tetrahedra, without the spins' canting", "program": "dft", "known_error": "On 20 ferromagnetic metals in our tests, given their measured structures and orders, it had the measured easy direction for 16 and the anisotropy constant within a factor of two for 10, but another order can reverse its sign. r²SCAN has no unique form for spins that can tilt. On 60 random magnets with small cells, in the DFT code but with smearing, older PAW data and coarser k-meshes, the spin–orbit part in its multicollinear form, which we trust less, differed from the projected form's by a median of 21%, and had the other sign for 6."}, "notes": ["The anisotropy field is 2K/M, the magnetic hardness is √(K/μ₀M²), and the bound on the energy product is for a coercivity as large as that field.", "The anisotropy is for 0 K, and includes the dipolar energy. We haven't tested the orbital moments against measurements.", "An element's sites are numbered as they come in the structure.", "The remaining notes are on the crystal's structure and ground state.", "r²SCAN puts the magnetic metals Cr, Fe and Co too low in energy beside many of their compounds, so one that has been made can seem unstable, most of all where that element is among its competing phases.", "r²SCAN can give a metal moments that are too large, or that the real one lacks, and can choose the wrong order."], "caution": "Some of these results are doubtful; see the notes after them.", "values": {"anisotropy_constant_MJ_per_m3": 0.27, "anisotropy_energy_meV_per_magnetic_atom": 0.064, "easy_axis": "b", "hard_axis": "[1 0 −0.36]", "direction_is_clear_of_the_k_point_error": true, "anisotropy_field_T": 0.54, "magnetic_hardness_parameter": 0.47, "bound_on_the_energy_product_kJ_per_m3": 299, "spin_magnetisation_T": 1.24, "orbital_moments_μB": {"spins along b": {"Fe1": 0.064, "Fe2": 0.058, "Rh": 0.063, "Pd1": 0.028, "Pd2": 0.036, "Pd3": 0.032}, "spins along [0.58 0 1]": {"Fe1": 0.074, "Fe2": 0.069, "Rh": 0.067, "Pd1": 0.028, "Pd2": 0.038, "Pd3": 0.03}}}, "structure": {"cell": {"a": 8.684, "b": 3.878, "c": 9.306, "beta": 101.04}, "sites": [["Fe", "4i", 0.1908, 0, 0.2771], ["Fe", "4i", 0.4454, 0, 0.1815], ["Rh", "4i", 0.0761, 0, 0.6459], ["Pd", "2a", 0, 0, 0], ["Pd", "4i", 0.283, 0, 0.903], ["Pd", "4i", 0.3594, 0, 0.5505]], "relaxed_in": "r²SCAN", "starting_structure": "a calculated one from the Alexandria database"}, "ground_state": {"method": "r²SCAN", "program": "dft", "energy_above_hull_meV_per_atom": 77, "magnetic_order": "ferromagnetic"}, "notes_on_the_results": {"notes": ["Spin–orbit coupling is added to the collinear state by second variation. In r²SCAN the spin moments within atomic spheres are Fe1 3.34, Fe2 3.35, Rh 0.89, Pd1 0.30, Pd2 0.36, Pd3 0.32 μB. The magnetic atoms are taken to be those of Fe1 and Fe2.", "The easiest direction is b. Spins along [0.58 0 1] cost 0.064 meV per magnetic atom more, and along [1 0 −0.36], the hardest, 0.299. The barrier between the first two is K = 0.265 MJ/m³, to within about 0.038 from the k-points and how they are summed.", "In meV per magnetic atom, the energy along [0.58 0 1] less that along b is made of +0.0286 from spin–orbit coupling in second variation with smearing, +0.0106 from removing the smearing and +0.0245 from the dipolar fields between the atoms (without a sample's shape). Half the change in each element's spin–orbit energy is Fe −0.1492, Rh +0.0729, Pd +0.0980. That splits what two elements cause together equally between them, and would add up to the first part if second order were exact.", "Orbital moments are means over a site's atoms, projected on orthogonalised (Löwdin) atomic orbitals, in second variation, and positive where parallel to the atom's spin.", "The elements' parts nearly cancel, so second variation may be far off a self-consistent result.", "The dipolar part is summed over the spin density of the run without spin–orbit coupling. It leaves out each atom's field on itself, taking an atom to be all the points that lie nearest to it. With touching spheres as the atoms, it would be +0.0241 meV per magnetic atom, in place of +0.0245.", "In its projected form, r²SCAN sees the spin density only along the direction that is being tested, so a tilt of the spins away from that direction has no exchange field. Symmetry lets the spins cant when they lie along some of these directions. The projected form leaves out the energy of that canting, which can exceed the whole anisotropy, and reverse its sign.", "The finest k-mesh has 2,304 points. The directions' energies are summed on it by tetrahedra, which have no smearing but converge more slowly with the k-mesh. The density, the spin and orbital moments and the elements' shares have a Gaussian smearing of 0.1 eV. The PAW data and the cutoff, of 561 eV, are the defaults of the DFT code.", "The remaining notes are on the crystal's structure and ground state.", "The ground state leaves out spin–orbit coupling, which is strong on Rh, and can change or remove the moments, and with them the order and any gap."]}, "run_times": {"this_property": ["r²SCAN single point (11 atoms, 288 k-points, spin-polarised): 32 s on 8 vCPUs (Intel Xeon).", "NumPy and SciPy, dipolar sum over the spin density: 4 s on 8 vCPUs (Intel Xeon).", "r²SCAN single point with force-theorem magnetic anisotropy, continued from the converged state (11 atoms, 288 k-points, 2,304-point k-mesh for the non-self-consistent bands, spin-polarised): 6.2 min on 8 vCPUs (Intel Xeon).", "Together these used 54 vCPU-minutes."]}}